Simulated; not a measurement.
{"formula": "TiPdAu4", "space_group": "P2_1/m", "property": "plasma frequency and Fermi velocity", "method": {"name": "r²SCAN", "program": "The DFT code and BoltzTraP2 26.3.1", "known_error": "In our tests on 28 metals, its plasma frequencies missed the measured ones by 13% in the median and were mostly too high, most of all in the magnets Fe and FeSn, at 1.7 and 2.6 times the measured."}, "notes": ["BoltzTraP2 interpolated the bands from 2096 irreducible k-points. The sums over the Fermi surface are at 300 K, without spin–orbit coupling. The plasma frequency is Drude's, unscreened. All electrons are taken to have one mean free path λ, which isn't calculated. Correlations that make electrons heavier are left out.", "These are the figures of the magnetic order that is given, and can change much with that order.", "The remaining notes are on the crystal's structure and ground state.", "r²SCAN can give a metal moments that are too large, or that the real one lacks, and can choose the wrong order."], "values": {"plasma_frequency_eV": 2.89, "rms_fermi_velocity_1e5_m_per_s": 3.3, "resistivity_times_mean_free_path_1e-16_ohm_m2": 20.3, "lowest_plasma_frequency_eV": 2.36, "highest_plasma_frequency_eV": 3.44, "resistivity_times_mean_free_path_along_best_axis_1e-16_ohm_m2": 14.0, "resistivity_times_mean_free_path_along_worst_axis_1e-16_ohm_m2": 31.8}, "structure": {"cell": {"a": 4.96, "b": 5.843, "c": 6.924, "beta": 90.71}, "sites": [["Ti", "2e", 0.1609, 0.25, 0.6697], ["Pd", "2a", 0, 0, 0], ["Au", "2e", 0.4844, 0.25, 0.9925], ["Au", "2e", 0.8412, 0.25, 0.3283], ["Au", "4f", 0.3282, 0.5032, 0.3364]], "relaxed_in": "r²SCAN", "starting_structure": "a calculated one from the Alexandria database"}, "ground_state": {"method": "r²SCAN", "program": "dft", "energy_above_hull_meV_per_atom": 73, "magnetic_order": "antiferromagnetic"}, "notes_on_the_results": {"notes": ["The plasma frequency is 3.44 eV at 12° from [101], 2.76 along b and 2.36 at 23° from a, with a root mean square of 2.89. On their own k-mesh, these sums have 0.49 states per eV and atom at the Fermi level.", "The resistivity times λ is 14.0 × 10⁻¹⁶ Ω m² at 11° from [101], 22.4 along b and 31.8 at 24° from a, with a harmonic mean of 20.3."]}, "run_times": {"this_property": ["r²SCAN single point with band energies, 12 runs (12 atoms, 420 k-points, spin-polarised): from 60 s (bands at 108 k-points) to 3.3 min (bands at 419 k-points) on 16 vCPUs (Intel Xeon), summing to 31 min.", "BoltzTraP2, band interpolation and Boltzmann transport, 4 runs (12 atoms): from 3 s (12 bands, 108 irreducible k-points) to 20 s (14 bands, 2,096 irreducible k-points) on 4 vCPUs (AMD EPYC), summing to 34 s.", "Together these used 8.3 vCPU-hours."]}}